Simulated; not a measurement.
{"formula": "Sr3CoRhO6", "space_group": "C2/c", "property": "refractive index and optical absorption", "method": {"name": "r²SCAN+U by independent particles, moved to HSE06's gap, without excitons, local fields, phonons or spin–orbit coupling", "program": "dft", "known_error": "We have no test on magnets, and in our tests on 54 other crystals with direct gaps over 1.2 eV, it missed the refractive index measured below the gap by 3% on average."}, "notes": ["The onsets share the error of HSE06's gap. In our tests on 44 magnetic insulators of 3d metals, HSE06 missed the measured gap, mostly an edge of absorption, by 0.7 eV on average, and was usually too wide.", "Coordinates of k are in the reciprocal axes of the conventional cell.", "The remaining notes are on the crystal's structure and ground state.", "r²SCAN+U can choose the wrong magnetic order, or give one to a crystal that really has none.", "With a U, an order of the d orbitals can distort a crystal far more than it really does."], "caution": "Some of these results are doubtful; see the notes after them.", "values": {"refractive_index_at_long_wavelengths": 2.22, "electronic_permittivity": 4.92, "refractive_index_at_589_nm": 2.15, "refractive_index_at_589_nm_by_polarisation": {"at 26° from c": 1.59, "along b": 1.85, "at 30° from a": 2.82}, "birefringence_at_long_wavelengths": 0.24, "birefringence_at_589_nm": 1.234, "abbe_number": null, "onset_of_direct_absorption_at_1_per_μm_eV": 1.84, "onset_above_band_gap_eV": 0.13, "onset_of_direct_absorption_at_10_per_μm_eV": 1.93, "direct_absorption_at_589_nm_per_μm": 15, "efficiency_of_an_ideal_solar_cell_0.5_μm_thick_by_direct_absorption_percent": 22.0}, "structure": {"cell": {"a": 9.311, "b": 9.628, "c": 6.588, "beta": 93.9}, "sites": [["Sr", "4e", 0, 0.1147, 0.25], ["Sr", "8f", 0.1829, 0.4318, 0.3819], ["Co", "4e", 0, 0.7439, 0.25], ["Rh", "4c", 0.25, 0.25, 0], ["O", "8f", 0.0572, 0.3463, 0.0296], ["O", "8f", 0.1275, 0.0885, 0.908], ["O", "8f", 0.2295, 0.3169, 0.714]], "relaxed_in": "r²SCAN+U (U = 2.3 eV on Co)", "starting_structure": "a guess, made by putting other elements into another crystal's structure, and relaxing or resizing it with learned potentials"}, "ground_state": {"method": "r²SCAN+U", "program": "dft", "energy_above_hull_meV_per_atom": 0, "magnetic_order": "ferromagnetic", "kind_of_order_is_decided_in_this_method": false}, "notes_on_the_results": {"notes": ["Every transition is moved up by 1.41 eV, which makes the least direct gap 1.77 eV, as in HSE06. The band gap in HSE06 is 1.72 eV, and without phonons nothing is absorbed between the two.", "The transition across r²SCAN+U's least direct gap, at the zone-boundary point k = (0, 1, 0), is forbidden or nearly so: its Kane energy 2|p|²/m is under 0.01 eV. No transition at that point up to 3.0 eV higher has a mean Kane energy of 1 eV.", "Some polarisation reaches 1 per μm at 1.82 eV, and at 1.90 eV all of them do, a spread of 0.08 eV. The first polarisation lies along b and the last perpendicular to the bc plane, 90° apart.", "Up to 9 eV, the mean ε₂, smoothed, has 6 peaks, of which the lowest in energy and the most prominent are 3.1 at 2.0 eV, 2.5 at 2.7 eV, 5.9 at 6.5 eV and 5.2 at 7.6 eV.", "Light of 589 nm lies above the direct gap, so the index there is the real part of a complex one, which we haven't tested and which can change fast with the wavelength. The mean index doesn't rise from 656 nm to 486, where it is 2.88 and 2.61, so it has no Abbe number.", "Sunlight (AM1.5G) offers 22.0 mA/cm² above the band gap of 1.72 eV, of which a film 500 nm thick on a mirror, with no reflection at its front, absorbs 17.0 by direct transitions. With only the radiative loss of a perfect absorber with that gap, a film's efficiency would be 22.0%. That is as uncertain as the absorption near the edge.", "The shift exceeds the gap that it corrects, so the strength of the absorption near the edge is uncertain. Where that absorption is strong, the index is uncertain too, even at long wavelengths. In a magnet one shift for all transitions is crude, and those within an ion's own shell, which colour many such crystals, are missing.", "HSE06 can hold up moments and open a false gap in a compound of a 4d or 5d metal that is really a metal, as many ruthenates and molybdates are.", "The remaining notes are on the crystal's structure and ground state.", "The crystal's relaxation began in space group R-3c with 22 atoms in the primitive cell, and didn't keep that symmetry.", "The magnetic order is undecided, since the lowest states are too close to rank with confidence.", "The crystal has moments on Rh, which has no U, and in our tests on such compounds the gap in r²SCAN+U was typically a third of HSE06's.", "The ground state leaves out spin–orbit coupling, which is strong on Rh, and can change or remove the moments, and with them the order and any gap."]}, "run_times": {"this_property": ["HSE06 single point with band energies (22 atoms, 30 k-points, bands at 4 k-points, spin-polarised): 81 s on 16 vCPUs (AMD EPYC).", "r²SCAN+U single point with independent-particle optics, 2 runs (22 atoms, 384 k-points, spin-polarised): 3.6 min (1 k-point for the optics, 76 empty bands) and 87 min (115 empty bands) on 16 vCPUs (AMD EPYC).", "Together these used 25 vCPU-hours."]}}